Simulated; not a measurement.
{"formula": "Sc2SbSe", "space_group": "Pmmn", "property": "phonon-limited electrical resistivity", "method": {"name": "Harmonic phonons and their coupling to the electrons by linear response in r²SCAN, without spin–orbit coupling, and then the Boltzmann equation, whose result our own script scales to the converged plasma energy", "program": "dft", "known_error": "In our tests it gave 0.35 to 1.6 times the measured resistivities of 37 compounds, and typically 0.85 times."}, "notes": ["The mesh of phonons stands for a supercell 12 Å wide. The electrons' smearing of 0.4 eV, with which the phonons were calculated, can hide a weak charge-density wave. For the sums over the Fermi surface, the phonons and their coupling were interpolated onto a much denser mesh.", "The resistivity that is given without an axis is the inverse of the conductivity's mean over directions, the mean free path is a mean too, and the plasma energy a root mean square.", "In our tests on 20 superconductors, λ in r²SCAN was typically 1.5 times the value inferred from experiment."], "caution": "The crystal's structure or ground state is in some doubt; see the notes after the results.", "values": {"resistivity_300K_microohm_cm": 25, "resistivity_by_axis_300K_microohm_cm": {"a": 34, "b": 17, "c": 29}, "resistivity_rise_300K_percent_per_K": 0.37, "resistivity_77K_microohm_cm": 3.1, "resistivity_of_8nm_wire_along_best_of_three_axes_300K_microohm_cm": 31, "current_weighted_mean_free_path_300K_nm": 9.0, "drude_lifetime_300K_fs": 18, "electronic_thermal_conductivity_by_wiedemann_franz_300K_W_per_m_K": 30, "plasma_energy_eV": 3.3, "plasma_energy_by_axis_eV": {"a": 2.8, "b": 3.9, "c": 3.0}, "root_mean_square_fermi_speed_1e6_m_per_s": 0.47, "states_of_both_spins_at_fermi_level_per_eV_per_atom": 0.43, "electron_phonon_coupling_lambda": 0.21, "transport_electron_phonon_coupling": 0.24, "phonon_energy_below_which_half_of_the_transport_coupling_lies_meV": 24, "phonon_energy_below_which_half_of_the_resistivity_at_77K_lies_meV": 19}, "structure": {"origin_choice": 2, "cell": {"a": 4.016, "b": 6.66, "c": 6.992}, "sites": [["Sc", "4e", 0.25, 0.0021, 0.2383], ["Sb", "2a", 0.25, 0.25, 0.5827], ["Se", "2b", 0.25, 0.75, 0.9197]], "relaxed_in": "r²SCAN", "starting_structure": "a calculated one from the Open Quantum Materials Database"}, "ground_state": {"method": "r²SCAN", "program": "dft", "energy_above_hull_meV_per_atom": 33, "magnetic_order": "none"}, "notes_on_the_results": {"notes": ["In μΩ cm, the resistivity is 1207 times the transport coupling, λ_tr, over the square of the plasma energy in eV, times 0.94 for how fully 300 K excites the phonons, and times 0.97 for the rest: the current favours the states that scatter least, and the bands change within kT of the Fermi level. The rise with temperature and the value at 77 K are by Ziman's formula, which at 77 K lay 10 to 80% above the full Boltzmann equation in our tests.", "The wire is a square one along b, the best of three directions at right angles, whose walls scatter every electron diffusely. Wires in other directions may differ: in our two tests on cubic metals, they gave up to 7% more in NiAl, and about twice as much in ReO₃.", "The mean free path isn't scaled to the converged plasma energy, and its convergence with the mesh for the Fermi surface wasn't checked. With an eighth of the points on the mesh for the Fermi surface, the resistivity comes out 1% lower, and changes by up to 2% along single directions, and the wire's differs by under 1%. The full mesh's density of states is within 3% of the converged one. The phonons' own mesh wasn't refined. At q = (0, 0, 0.5), q = (0, 0.5, 0.5), q = (0.5, 0, 0), q = (0.5, 0, 0.5), q = (0.5, 0.5, 0) and q = (0.5, 0.5, 0.5) in the reciprocal axes of the cell that is given, where a distortion would double the primitive cell, the phonons are merely interpolated, so an instability there could be missed.", "The remaining notes are on the crystal's structure and ground state.", "The crystal lies 33 meV per atom above another structure of this formula, one built by analogy with a form of Sc₂SbS, in space group Pnma."]}, "run_times": {"this_property": ["r²SCAN single point, 2 runs (8 atoms): 5 s (54 k-points) and 11 s (450 k-points) on 4 vCPUs (Intel Xeon).", "r²SCAN relaxation (8 atoms, 224 k-points, 3 steps): 22 s on 4 vCPUs (Intel Xeon Platinum 8488C).", "r²SCAN DFPT electron–phonon coupling with its ground state, Boltzmann resistivity and Eliashberg equations (8 atoms, 324 k-points, 12-point q-mesh, 6,144-point fine k- and q-mesh): 21 min on 60 vCPUs (Intel Xeon).", "Together these used 21 vCPU-hours."]}}